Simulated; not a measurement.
{"formula": "NiPdSe3", "space_group": "P2_1/m", "property": "electric field gradients and quadrupole couplings", "method": {"name": "r²SCAN", "program": "our DFT code", "known_error": "In our tests on 74 crystals, 83 quadrupole couplings of various elements lay typically 10% from the measured ones, and within 25% four times in five, though small ones can be far off."}, "notes": ["The gradients are for atoms at rest. Vzz is the tensor's principal value of largest size. A coupling is the size of eQVzz/h, for the isotope's tabulated quadrupole moment Q (Stone, IAEA, INDC(NDS)-0833, 2021). A site's number counts its element's sites in the structure's order.", "The gradient at Ni is less sure than the known error says. In our repeats of gradients over 0.3 × 10²¹ V/m² that passed our other checks, our DFT code's and VASP's sizes differed by over a quarter at 17 of 48 sites of Ni and 12 of 44 of Ir, against 4% of all others."], "caution": "Some of these results are doubtful; see the notes after them.", "values": {"sites": {"Ni": {"Vzz_1e21_V_per_m2": 4.91, "asymmetry": 0.28, "Vzz_axis": "at 81° to its shortest bond (to Se)", "isotope": "61Ni", "quadrupole_coupling_size_MHz": 19.2, "highest_NQR_line_MHz": 9.74}, "Pd": {"Vzz_1e21_V_per_m2": null}, "Se1": {"Vzz_1e21_V_per_m2": 9.26, "asymmetry": 0.43}, "Se2": {"Vzz_1e21_V_per_m2": 32.8, "asymmetry": 0.47}, "Se3": {"Vzz_1e21_V_per_m2": 23.4, "asymmetry": 0.34}}}, "structure": {"cell": {"a": 6.747, "b": 3.668, "c": 8.454, "beta": 99.68}, "sites": [["Ni", "2e", 0.0937, 0.25, 0.115], ["Pd", "2e", 0.4034, 0.25, 0.6856], ["Se", "2e", 0.352, 0.25, 0.339], ["Se", "2e", 0.7557, 0.25, 0.9883], ["Se", "2e", 0.8371, 0.25, 0.2942]], "relaxed_in": "r²SCAN", "starting_structure": "a calculated one from the Alexandria database"}, "ground_state": {"method": "r²SCAN", "program": "our DFT code", "energy_above_hull_meV_per_atom": 124, "magnetic_order": "none"}, "notes_on_the_results": {"notes": ["In 10²¹ V/m², Vzz comes out as −2.58 (asymmetry 0.20) at Pd. That isn't given as a value, since it's what is left of large parts that cancel, on which our codes have disagreed.", "By Löwdin's projections, Ni's d orbitals hold 8.83 electrons, and dxy + dx²−y² − (dxz + dyz)/2 − dz² is +0.24, with z along the axis of Vzz. These counts move charge from anions to cations, so they compare only between sites with like neighbours, and to about 0.03 electron. A positive imbalance makes Vzz more positive, but uneven p orbitals, which aren't counted, often outweigh it.", "At Se1, Se2 and Se3, a coarser mesh of k-points may change the gradient by up to a quarter, or by 0.04 × 10²¹ V/m² where it is small."]}, "run_times": {"this_property": ["Our DFT code, r²SCAN single point with electric field gradients, 2 runs (10 atoms): 26 s (924 k-points) and 86 s (1,890 k-points) on 16 vCPUs (Intel Xeon).", "Our DFT code, r²SCAN single point (10 atoms, 440 k-points): 16 s on 16 vCPUs (Intel Xeon).", "Together these used 34 vCPU-minutes."]}}